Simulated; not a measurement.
{"formula": "SbP4O12", "space_group": "C2/c", "property": "electric field gradients and quadrupole couplings", "method": {"name": "r²SCAN", "program": "dft", "known_error": "In our tests on 74 crystals, none a known magnet or with a U, 83 quadrupole couplings lay typically 10% from the measured ones, but small ones can be far off, and in four salts with nearly degenerate d orbitals Fe's Mössbauer splittings were mostly 1.6 to 3 times too large."}, "notes": ["The gradients are for atoms at rest. Vzz is the tensor's principal value of largest size. A coupling is the size of eQVzz/h, for the isotope's tabulated quadrupole moment Q (Stone, IAEA, INDC(NDS)-0833, 2021). A site's number counts its element's sites in the structure's order.", "Spin–orbit coupling is left out, which can move the gradients at and beside Sb. In our tests it moved some heavy elements' by next to nothing, and Bi's in Bi₂Se₃ by over half.", "The gradients are those of the magnetic state, whose order, uneven filling of the orbitals or slight distortion can give a site a gradient or an asymmetry that the structure's symmetry forbids. Where it makes a site's atoms differ, the largest is given. An NQR line leaves out the hyperfine field of that order, which would split it.", "The remaining notes are on the crystal's structure and ground state.", "r²SCAN can choose the wrong magnetic order, or give one to a crystal that really has none."], "caution": "Some of these results are doubtful; see the notes after them.", "values": {"sites": {"Sb": {"Vzz_1e21_V_per_m2": 2.55, "asymmetry": 0.89, "Vzz_axis": "at 55° to its shortest bond (to O)", "isotope": "121Sb", "quadrupole_coupling_size_MHz": 33.4, "highest_NQR_line_MHz": 9.01}, "P1": {"Vzz_1e21_V_per_m2": -7.59, "asymmetry": 0.59}, "P2": {"Vzz_1e21_V_per_m2": -5.01, "asymmetry": 0.66}, "O1": {"Vzz_1e21_V_per_m2": 11.6, "asymmetry": 0.25, "isotope": "17O", "quadrupole_coupling_size_MHz": 7.16, "highest_NQR_line_MHz": 2.12}, "O2": {"Vzz_1e21_V_per_m2": 9.11, "asymmetry": 0.3, "isotope": "17O", "quadrupole_coupling_size_MHz": 5.64, "highest_NQR_line_MHz": 1.66}, "O3": {"Vzz_1e21_V_per_m2": 10.4, "asymmetry": 0.33, "isotope": "17O", "quadrupole_coupling_size_MHz": 6.46, "highest_NQR_line_MHz": 1.9}, "O4": {"Vzz_1e21_V_per_m2": 10.1, "asymmetry": 0.76, "isotope": "17O", "quadrupole_coupling_size_MHz": 6.23, "highest_NQR_line_MHz": 1.72}, "O5": {"Vzz_1e21_V_per_m2": 13.4, "asymmetry": 0.42, "isotope": "17O", "quadrupole_coupling_size_MHz": 8.26, "highest_NQR_line_MHz": 2.4}, "O6": {"Vzz_1e21_V_per_m2": 13.9, "asymmetry": 0.34, "isotope": "17O", "quadrupole_coupling_size_MHz": 8.62, "highest_NQR_line_MHz": 2.53}}}, "structure": {"cell": {"a": 15.633, "b": 7.065, "c": 9.123, "beta": 124.24}, "sites": [["Sb", "4e", 0, 0.1996, 0.25], ["P", "8f", 0.1369, 0.4709, 0.1243], ["P", "8f", 0.1423, 0.1314, 0.6866], ["O", "8f", 0.0586, 0.0478, 0.6968], ["O", "8f", 0.0641, 0.4897, 0.4326], ["O", "8f", 0.1217, 0.3015, 0.2069], ["O", "8f", 0.131, 0.1171, 0.5112], ["O", "8f", 0.1525, 0.3478, 0.742], ["O", "8f", 0.25, 0.451, 0.1609]], "relaxed_in": "r²SCAN", "starting_structure": "a calculated one from the Materials Project"}, "ground_state": {"method": "r²SCAN", "program": "dft", "energy_above_hull_meV_per_atom": 42, "magnetic_order": "antiferromagnetic"}, "notes_on_the_results": {"notes": ["By Löwdin's projections, Sb's p orbital along the axis of Vzz holds 0.51 electrons, and the two across it 0.52 each on average. These counts move charge from anions to cations, so they compare only between sites with like neighbours, and to about 0.03 electron. In our tests an imbalance of under 0.2 electron followed the gradient poorly.", "Where the asymmetry is near 1, Vzz's sign and axis say little.", "The remaining notes are on the crystal's structure and ground state.", "Learned potentials relaxed some other structures of this formula and put them higher, and DFT didn't calculate them, so one may still be lower.", "Where a spin is spread over several atoms, as here, the gap in r²SCAN was typically about half of HSE06's in our tests.", "By the formula's charges, its Sb has a partly filled s shell, so in the real crystal those ions may split into two valences, and have no moments. In our tests the lowest forms of BaBiO₃, SrBiO₃ and BiO₂ had two Bi sites and no moments."]}, "run_times": {"this_property": ["r²SCAN single point with electric field gradients (68 atoms, 64 k-points, spin-polarised): 90 s on 16 vCPUs (AMD EPYC).", "r²SCAN single point (68 atoms, 64 k-points, spin-polarised): 2.5 min on 16 vCPUs (AMD EPYC).", "Together these used 65 vCPU-minutes."]}}